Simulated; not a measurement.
{"material": "amorphous Sr₀.₆Zr₀.₄O₁.₀₂N₀.₂₅ on GaN", "family": "amorphous insulators on GaN and silicon carbide", "design": {"channel": "GaN", "host": "Sr", "guest": "Zr", "share": 0.4, "nitrogen": 0.2}, "what": "one periodic stack of amorphous Sr₀.₆Zr₀.₄O₁.₀₂N₀.₂₅ and GaN(0001), with two interfaces", "formula": "Ga120Sr29Zr19H18N134O55", "method": "Quenched from the melt with the learned potential PET-MAD, and partly relaxed in r²SCAN with the channel's inner planes held. The barriers use this stack's line-up, HSE06 edges for the channel, and dielectric-dependent PBE0 edges for the vibrating glass. The channel is two mirrored halves, whose backs are capped with hydrogen and face each other across a gap.", "check_against_measurements": {"summary": "Barriers for holes were compared with 18 photoemission values from three groups, mostly of simple oxides on GaN. A change of insulator within one group's values was 0.63 eV off, against 1.03 eV for predicting no change, but among the metal oxides alone it was hardly better than predicting no change. Barriers for electrons failed the same check (1.6 eV off, no better than no change), and oxynitrides, the interface's own dipole and the other properties are unchecked.", "properties": {"barrier for holes": {"bar": "missed, with an error in a change of 0.63 eV, where 0.5 was allowed and predicting no change gives 1.03", "least_change_taken_as_resolved": "0.65 eV"}}, "failed": {"barrier for electrons": "an error in a change of 1.63 eV, against a bar of 0.50 and 1.60 for predicting no change"}}, "known_limit": "Against 12 measured cases on GaN and SiC, ten of this method's conduction edges were within about 0.8 eV, as often high as low. MgO's was about 3 eV too low, and that of an oxide of Al and Ti 1.5 eV too high. So a change in the barrier for electrons between insulators was no better than predicting none.", "caveats": ["By our own rule, a cell is partly crystallised if its cations' strongest Bragg peak is over half a perfect crystal's. Glassy ones have 0.15 to 0.4 of it, and some lie between.", "The hybrid's gaps of these glasses can miss those of real films by about 2 eV either way. Silica's is 9.9 eV against a measured 8.9 (Afanas'ev and Stesmans, 2000), and MgO's barriers on GaN are 2.3 eV for holes and 0.1 for electrons, against a measured 1.2 and 2.8 (Supardan and colleagues, 2019)."], "quench_ps": 13.8, "partly_crystallised": false, "strongest_bragg_peak_of_the_cations": 0.275, "barriers_ev": {"electrons": 1.225, "holes": -0.563}, "r2scan_gap_at_one_k_point_ev": 0.488, "largest_force_left_ev_angstrom": 0.155, "structure_from_learned_potential": {"lattice_angstrom": [[9.567, 5.524, 0.0], [-9.567, 5.524, 0.0], [0.0, 0.0, 51.792]], "sites_fractional": [["Ga", 0.9898, 0.5038, 0.5449], ["Ga", 0.1696, 0.8412, 0.5449], ["Ga", 0.0013, 0.0041, 0.5354], ["Ga", 0.1707, 0.3453, 0.546], ["Ga", 0.3344, 0.6667, 0.5358], ["Ga", 0.3361, 0.1719, 0.5427], ["Ga", 0.5168, 0.5042, 0.5429], ["Ga", 0.6498, 0.8244, 0.545], ["Ga", 0.4986, 0.0023, 0.5413], ["Ga", 0.6665, 0.3335, 0.5384], ["Ga", 0.8335, 0.6777, 0.5404], ["Ga", 0.8322, 0.1699, 0.5354], ["N", 0.1637, 0.6672, 0.5317], ["N", 0.3321, 0.003, 0.5293], ["N", 0.1664, 0.1761, 0.5306], ["N", 0.3412, 0.5014, 0.5305], ["N", 0.4965, 0.8367, 0.5281], ["N", 0.4994, 0.3336, 0.528], ["N", 0.6673, 0.675, 0.5283], ["N", 0.8276, 0.9972, 0.5315], ["N", 0.6656, 0.1649, 0.5272], ["N", 0.8321, 0.5072, 0.5285], ["N", 0.0061, 0.8399, 0.5288], ["N", 0.0006, 0.3399, 0.531], ["Ga", 0.1647, 0.6672, 0.492], ["Ga", 0.3327, 0.0002, 0.4921], ["Ga", 0.1695, 0.1701, 0.4917], ["Ga", 0.3353, 0.4986, 0.4918], ["Ga", 0.5011, 0.8351, 0.4908], ["Ga", 0.4995, 0.3335, 0.4911], ["Ga", 0.666, 0.667, 0.4915], ["Ga", 0.8305, 0.9974, 0.4908], ["Ga", 0.6646, 0.1661, 0.49], ["Ga", 0.8335, 0.5011, 0.4914], ["Ga", 0.0012, 0.8322, 0.4909], ["Ga", 0.0028, 0.3368, 0.4919], ["N", 0.0, 0.5, 0.4792], ["N", 0.1667, 0.8333, 0.4792], ["N", 0.0, 0.0, 0.4792], ["N", 0.1667, 0.3333, 0.4792], ["N", 0.3333, 0.6667, 0.4792], ["N", 0.3333, 0.1667, 0.4792], ["N", 0.5, 0.5, 0.4792], ["N", 0.6667, 0.8333, 0.4792], ["N", 0.5, 0.0, 0.4792], ["N", 0.6667, 0.3333, 0.4792], ["N", 0.8333, 0.6667, 0.4792], ["N", 0.8333, 0.1667, 0.4792], ["Ga", 0.0, 0.5, 0.4414], ["Ga", 0.1667, 0.8333, 0.4414], ["Ga", 0.0, 0.0, 0.4414], ["Ga", 0.1667, 0.3333, 0.4414], ["Ga", 0.3333, 0.6667, 0.4414], ["Ga", 0.3333, 0.1667, 0.4414], ["Ga", 0.5, 0.5, 0.4414], ["Ga", 0.6667, 0.8333, 0.4414], ["Ga", 0.5, 0.0, 0.4414], ["Ga", 0.6667, 0.3333, 0.4414], ["Ga", 0.8333, 0.6667, 0.4414], ["Ga", 0.8333, 0.1667, 0.4414], ["N", 0.1667, 0.6667, 0.4291], ["N", 0.3333, 1.0, 0.4291], ["N", 0.1667, 0.1667, 0.4291], ["N", 0.3333, 0.5, 0.4291], ["N", 0.5, 0.8333, 0.4291], ["N", 0.5, 0.3333, 0.4291], ["N", 0.6667, 0.6667, 0.4291], ["N", 0.8333, 1.0, 0.4291], ["N", 0.6667, 0.1667, 0.4291], ["N", 0.8333, 0.5, 0.4291], ["N", 0.0, 0.8333, 0.4291], ["N", 1.0, 0.3333, 0.4291], ["Ga", 0.1667, 0.6667, 0.3913], ["Ga", 0.3333, 1.0, 0.3913], ["Ga", 0.1667, 0.1667, 0.3913], ["Ga", 0.3333, 0.5, 0.3913], ["Ga", 0.5, 0.8333, 0.3913], ["Ga", 0.5, 0.3333, 0.3913], ["Ga", 0.6667, 0.6667, 0.3913], ["Ga", 0.8333, 1.0, 0.3913], ["Ga", 0.6667, 0.1667, 0.3913], ["Ga", 0.8333, 0.5, 0.3913], ["Ga", 0.0, 0.8333, 0.3913], ["Ga", 1.0, 0.3333, 0.3913], ["N", 0.0, 0.5, 0.3789], ["N", 0.1667, 0.8333, 0.3789], ["N", 0.0, 0.0, 0.3789], ["N", 0.1667, 0.3333, 0.3789], ["N", 0.3333, 0.6667, 0.3789], ["N", 0.3333, 0.1667, 0.3789], ["N", 0.5, 0.5, 0.3789], ["N", 0.6667, 0.8333, 0.3789], ["N", 0.5, 0.0, 0.3789], ["N", 0.6667, 0.3333, 0.3789], ["N", 0.8333, 0.6667, 0.3789], ["N", 0.8333, 0.1667, 0.3789], ["Ga", 0.0, 0.5, 0.3411], ["Ga", 0.1667, 0.8333, 0.3411], ["Ga", 0.0, 0.0, 0.3411], ["Ga", 0.1667, 0.3333, 0.3411], ["Ga", 0.3333, 0.6667, 0.3411], ["Ga", 0.3333, 0.1667, 0.3411], ["Ga", 0.5, 0.5, 0.3411], ["Ga", 0.6667, 0.8333, 0.3411], ["Ga", 0.5, 0.0, 0.3411], ["Ga", 0.6667, 0.3333, 0.3411], ["Ga", 0.8333, 0.6667, 0.3411], ["Ga", 0.8333, 0.1667, 0.3411], ["N", 0.1667, 0.6667, 0.3288], ["N", 0.3333, 1.0, 0.3288], ["N", 0.1667, 0.1667, 0.3288], ["N", 0.3333, 0.5, 0.3288], ["N", 0.5, 0.8333, 0.3288], ["N", 0.5, 0.3333, 0.3288], ["N", 0.6667, 0.6667, 0.3288], ["N", 0.8333, 1.0, 0.3288], ["N", 0.6667, 0.1667, 0.3288], ["N", 0.8333, 0.5, 0.3288], ["N", 0.0, 0.8333, 0.3288], ["N", 1.0, 0.3333, 0.3288], ["H", 0.3333, 1.0, 0.3091], ["H", 0.1667, 0.1667, 0.3091], ["H", 0.3333, 0.5, 0.3091], ["H", 0.5, 0.8333, 0.3091], ["H", 0.6667, 0.6667, 0.3091], ["H", 0.6667, 0.1667, 0.3091], ["H", 0.8333, 0.5, 0.3091], ["H", 0.0, 0.8333, 0.3091], ["H", 1.0, 0.3333, 0.3091], ["Ga", 0.9851, 0.4758, 0.9972], ["Ga", 0.1672, 0.8398, 0.9986], ["Ga", 0.9875, 0.9963, 0.9976], ["Ga", 0.1722, 0.3284, 0.9977], ["Ga", 0.3176, 0.6551, 0.9979], ["Ga", 0.3329, 0.1595, 0.0098], ["Ga", 0.5006, 0.5022, 0.9986], ["Ga", 0.6645, 0.8388, 0.0045], ["Ga", 0.5212, 0.9988, 0.9988], ["Ga", 0.6575, 0.3267, 0.9996], ["Ga", 0.8427, 0.6669, 0.9991], ["Ga", 0.842, 0.1824, 0.9996], ["N", 0.1518, 0.6607, 0.0099], ["N", 0.3456, 0.9964, 0.0122], ["N", 0.1625, 0.1581, 0.0118], ["N", 0.3328, 0.4971, 0.0113], ["N", 0.4888, 0.8206, 0.0129], ["N", 0.4968, 0.3345, 0.0133], ["N", 0.6719, 0.6702, 0.0108], ["N", 0.8305, 0.0075, 0.0131], ["N", 0.6705, 0.17, 0.0134], ["N", 0.8272, 0.493, 0.0113], ["N", 0.0006, 0.8381, 0.0122], ["N", 0.0142, 0.3327, 0.0138], ["Ga", 0.1637, 0.6649, 0.0486], ["Ga", 0.3348, 0.9957, 0.0508], ["Ga", 0.1626, 0.1663, 0.0505], ["Ga", 0.3326, 0.4995, 0.0492], ["Ga", 0.4971, 0.8312, 0.0505], ["Ga", 0.503, 0.3366, 0.0512], ["Ga", 0.6678, 0.6663, 0.0499], ["Ga", 0.8342, 0.0024, 0.0506], ["Ga", 0.6674, 0.1671, 0.0503], ["Ga", 0.8336, 0.4991, 0.0494], ["Ga", 0.0002, 0.8343, 0.0497], ["Ga", 0.0021, 0.3339, 0.0504], ["N", 0.0, 0.5, 0.0625], ["N", 0.1667, 0.8333, 0.0625], ["N", 0.0, 0.0, 0.0625], ["N", 0.1667, 0.3333, 0.0625], ["N", 0.3333, 0.6667, 0.0625], ["N", 0.3333, 0.1667, 0.0625], ["N", 0.5, 0.5, 0.0625], ["N", 0.6667, 0.8333, 0.0625], ["N", 0.5, 0.0, 0.0625], ["N", 0.6667, 0.3333, 0.0625], ["N", 0.8333, 0.6667, 0.0625], ["N", 0.8333, 0.1667, 0.0625], ["Ga", 0.0, 0.5, 0.1003], ["Ga", 0.1667, 0.8333, 0.1003], ["Ga", 0.0, 0.0, 0.1003], ["Ga", 0.1667, 0.3333, 0.1003], ["Ga", 0.3333, 0.6667, 0.1003], ["Ga", 0.3333, 0.1667, 0.1003], ["Ga", 0.5, 0.5, 0.1003], ["Ga", 0.6667, 0.8333, 0.1003], ["Ga", 0.5, 0.0, 0.1003], ["Ga", 0.6667, 0.3333, 0.1003], ["Ga", 0.8333, 0.6667, 0.1003], ["Ga", 0.8333, 0.1667, 0.1003], ["N", 0.1667, 0.6667, 0.1127], ["N", 0.3333, 1.0, 0.1127], ["N", 0.1667, 0.1667, 0.1127], ["N", 0.3333, 0.5, 0.1127], ["N", 0.5, 0.8333, 0.1127], ["N", 0.5, 0.3333, 0.1127], ["N", 0.6667, 0.6667, 0.1127], ["N", 0.8333, 1.0, 0.1127], ["N", 0.6667, 0.1667, 0.1127], ["N", 0.8333, 0.5, 0.1127], ["N", 0.0, 0.8333, 0.1127], ["N", 1.0, 0.3333, 0.1127], ["Ga", 0.1667, 0.6667, 0.1504], ["Ga", 0.3333, 1.0, 0.1504], ["Ga", 0.1667, 0.1667, 0.1504], ["Ga", 0.3333, 0.5, 0.1504], ["Ga", 0.5, 0.8333, 0.1504], ["Ga", 0.5, 0.3333, 0.1504], ["Ga", 0.6667, 0.6667, 0.1504], ["Ga", 0.8333, 1.0, 0.1504], ["Ga", 0.6667, 0.1667, 0.1504], ["Ga", 0.8333, 0.5, 0.1504], ["Ga", 0.0, 0.8333, 0.1504], ["Ga", 1.0, 0.3333, 0.1504], ["N", 0.0, 0.5, 0.1628], ["N", 0.1667, 0.8333, 0.1628], ["N", 0.0, 0.0, 0.1628], ["N", 0.1667, 0.3333, 0.1628], ["N", 0.3333, 0.6667, 0.1628], ["N", 0.3333, 0.1667, 0.1628], ["N", 0.5, 0.5, 0.1628], ["N", 0.6667, 0.8333, 0.1628], ["N", 0.5, 0.0, 0.1628], ["N", 0.6667, 0.3333, 0.1628], ["N", 0.8333, 0.6667, 0.1628], ["N", 0.8333, 0.1667, 0.1628], ["Ga", 0.0, 0.5, 0.2006], ["Ga", 0.1667, 0.8333, 0.2006], ["Ga", 0.0, 0.0, 0.2006], ["Ga", 0.1667, 0.3333, 0.2006], ["Ga", 0.3333, 0.6667, 0.2006], ["Ga", 0.3333, 0.1667, 0.2006], ["Ga", 0.5, 0.5, 0.2006], ["Ga", 0.6667, 0.8333, 0.2006], ["Ga", 0.5, 0.0, 0.2006], ["Ga", 0.6667, 0.3333, 0.2006], ["Ga", 0.8333, 0.6667, 0.2006], ["Ga", 0.8333, 0.1667, 0.2006], ["N", 0.1667, 0.6667, 0.2129], ["N", 0.3333, 1.0, 0.2129], ["N", 0.1667, 0.1667, 0.2129], ["N", 0.3333, 0.5, 0.2129], ["N", 0.5, 0.8333, 0.2129], ["N", 0.5, 0.3333, 0.2129], ["N", 0.6667, 0.6667, 0.2129], ["N", 0.8333, 1.0, 0.2129], ["N", 0.6667, 0.1667, 0.2129], ["N", 0.8333, 0.5, 0.2129], ["N", 0.0, 0.8333, 0.2129], ["N", 1.0, 0.3333, 0.2129], ["H", 0.3333, 1.0, 0.2326], ["H", 0.1667, 0.1667, 0.2326], ["H", 0.3333, 0.5, 0.2326], ["H", 0.5, 0.8333, 0.2326], ["H", 0.6667, 0.6667, 0.2326], ["H", 0.6667, 0.1667, 0.2326], ["H", 0.8333, 0.5, 0.2326], ["H", 0.0, 0.8333, 0.2326], ["H", 1.0, 0.3333, 0.2326], ["O", 0.0752, 0.3061, 0.8352], ["Sr", 0.4043, 0.188, 0.6571], ["Sr", 0.5907, 0.9394, 0.7324], ["Zr", 0.7218, 0.2016, 0.949], ["Sr", 0.3596, 0.8169, 0.6032], ["O", 0.9953, 0.3031, 0.6536], ["O", 0.6088, 0.3806, 0.7393], ["O", 0.192, 0.9159, 0.9653], ["Zr", 0.9333, 0.109, 0.8312], ["O", 0.2982, 0.8905, 0.7316], ["O", 0.5885, 0.7919, 0.5776], ["Sr", 0.6839, 0.5183, 0.6627], ["Zr", 0.3068, 0.9108, 0.7758], ["O", 0.0808, 0.0502, 0.8433], ["Zr", 0.5116, 0.1767, 0.595], ["Sr", 0.5969, 0.8307, 0.7962], ["Sr", 0.3886, 0.4114, 0.6053], ["N", 0.4217, 0.7672, 0.6903], ["O", 0.7413, 0.9511, 0.6514], ["Zr", 0.5316, 0.2208, 0.8953], ["O", 0.9317, 0.4098, 0.8731], ["O", 0.5084, 0.718, 0.7542], ["O", 0.5996, 0.2796, 0.9651], ["O", 0.505, 0.4922, 0.9637], ["N", 0.0763, 0.7762, 0.9139], ["Sr", 0.2961, 0.4595, 0.6745], ["O", 0.7065, 0.7206, 0.6932], ["O", 0.7413, 0.322, 0.9163], ["O", 0.8388, 0.7489, 0.752], ["O", 0.481, 0.0799, 0.6902], ["N", 0.8462, 0.0546, 0.8667], ["Zr", 0.5952, 0.7741, 0.6696], ["O", 0.1126, 0.9162, 0.7775], ["Sr", 0.0022, 0.235, 0.7329], ["O", 0.1151, 0.8487, 0.8592], ["N", 0.7549, 0.3745, 0.687], ["O", 0.4038, 0.3408, 0.6897], ["O", 0.285, 0.9452, 0.8145], ["Zr", 0.0082, 0.8541, 0.9428], ["Zr", 0.9435, 0.9382, 0.765], ["Sr", 0.6887, 0.5196, 0.9373], ["O", 0.3761, 0.133, 0.8696], ["Zr", 0.0371, 0.7534, 0.6413], ["Sr", 0.2424, 0.7294, 0.8404], ["Sr", 0.0076, 0.5183, 0.9154], ["N", 0.3462, 0.1829, 0.5785], ["N", 0.5267, 0.026, 0.7752], ["O", 0.0087, 0.9105, 0.6243], ["Zr", 0.3304, 0.8891, 0.6929], ["O", 0.2277, 0.7123, 0.7791], ["N", 0.9291, 0.9862, 0.9626], ["Zr", 0.7178, 0.9021, 0.9417], ["Zr", 0.7461, 0.1647, 0.7776], ["O", 0.1854, 0.3911, 0.5798], ["O", 0.0489, 0.0429, 0.7331], ["Sr", 0.0172, 0.5016, 0.6812], ["N", 0.3613, 0.0255, 0.6205], ["N", 0.6099, 0.9897, 0.9663], ["O", 0.8878, 0.6705, 0.9645], ["Zr", 0.0293, 0.1661, 0.9361], ["Sr", 0.738, 0.7879, 0.61], ["Zr", 0.2319, 0.924, 0.8912], ["Sr", 0.0464, 0.4271, 0.612], ["Sr", 0.6063, 0.5975, 0.7332], ["N", 0.8942, 0.3276, 0.9689], ["O", 0.6426, 0.1438, 0.8746], ["O", 0.1431, 0.6553, 0.6331], ["O", 0.8419, 0.7019, 0.575], ["O", 0.1775, 0.8987, 0.673], ["N", 0.8053, 0.0903, 0.9237], ["Zr", 0.7648, 0.5104, 0.5913], ["Sr", 0.3515, 0.1993, 0.9488], ["O", 0.4197, 0.0667, 0.9191], ["O", 0.1807, 0.8627, 0.5797], ["O", 0.6858, 0.3128, 0.573], ["O", 0.816, 0.034, 0.7635], ["O", 0.4867, 0.836, 0.8346], ["Zr", 0.7765, 0.3795, 0.7247], ["Sr", 0.9328, 0.4141, 0.8281], ["O", 0.5362, 0.7767, 0.9226], ["O", 0.9066, 0.9304, 0.8052], ["O", 0.8408, 0.6147, 0.6239], ["O", 0.5916, 0.3449, 0.6205], ["Sr", 0.3971, 0.1996, 0.7234], ["N", 0.5203, 0.6255, 0.6429], ["Sr", 0.2087, 0.2365, 0.8744], ["O", 0.8041, 0.789, 0.9233], ["Sr", 0.7289, 0.1598, 0.6735], ["O", 0.9498, 0.5074, 0.5792], ["O", 0.995, 0.6837, 0.8175], ["O", 0.478, 0.3592, 0.9096], ["Sr", 0.3688, 0.8501, 0.9415], ["O", 0.1592, 0.4371, 0.711], ["Sr", 0.9257, 0.8888, 0.8827], ["Zr", 0.2017, 0.0319, 0.6045], ["Zr", 0.0793, 0.8936, 0.8212], ["O", 0.9606, 0.5729, 0.7253], ["O", 0.7725, 0.1838, 0.7217], ["Sr", 0.9643, 0.6263, 0.7717], ["O", 0.225, 0.1962, 0.6295], ["N", 0.1134, 0.0644, 0.916], ["O", 0.578, 0.4974, 0.5757], ["O", 0.2838, 0.6356, 0.9631], ["Sr", 0.2742, 0.6344, 0.7381], ["Sr", 0.5722, 0.8873, 0.8793], ["Sr", 0.9662, 0.7927, 0.7091], ["O", 0.3293, 0.8194, 0.8848], ["Sr", 0.0049, 0.0911, 0.6523], ["O", 0.8682, 0.3678, 0.7684], ["Sr", 0.359, 0.5208, 0.9355], ["Sr", 0.5238, 0.0736, 0.832], ["N", 0.7801, 0.1603, 0.8145], ["Zr", 0.8504, 0.2149, 0.8876], ["O", 0.0693, 0.3188, 0.9077], ["O", 0.1863, 0.2965, 0.9618], ["O", 0.5164, 0.0149, 0.5761], ["O", 0.9326, 0.6639, 0.6714]]}, "structure_after_r2scan": {"lattice_angstrom": [[9.567, 5.524, 0.0], [-9.567, 5.524, 0.0], [0.0, 0.0, 51.792]], "sites_fractional": [["Ga", 0.9909, 0.5028, 0.5452], ["Ga", 0.1704, 0.8406, 0.5449], ["Ga", 0.0016, 0.0024, 0.5358], ["Ga", 0.1716, 0.3431, 0.5461], ["Ga", 0.3366, 0.6659, 0.5368], ["Ga", 0.3376, 0.1706, 0.5439], ["Ga", 0.5174, 0.5033, 0.5441], ["Ga", 0.6481, 0.8211, 0.5454], ["Ga", 0.4996, 0.0012, 0.5419], ["Ga", 0.6664, 0.332, 0.5391], ["Ga", 0.8342, 0.676, 0.541], ["Ga", 0.8321, 0.1697, 0.536], ["N", 0.1653, 0.6663, 0.5317], ["N", 0.3335, 0.0026, 0.5294], ["N", 0.1673, 0.1739, 0.5308], ["N", 0.3421, 0.5004, 0.5307], ["N", 0.4974, 0.8361, 0.5281], ["N", 0.5001, 0.3333, 0.5285], ["N", 0.6678, 0.673, 0.5286], ["N", 0.8277, 0.9966, 0.5317], ["N", 0.6658, 0.1643, 0.5273], ["N", 0.8324, 0.5054, 0.5287], ["N", 0.0057, 0.8382, 0.5287], ["N", 0.0015, 0.3387, 0.531], ["Ga", 0.1651, 0.6671, 0.4925], ["Ga", 0.3331, 0.0005, 0.4924], ["Ga", 0.1699, 0.1701, 0.4921], ["Ga", 0.3357, 0.4987, 0.4922], ["Ga", 0.5009, 0.8351, 0.4911], ["Ga", 0.4995, 0.3335, 0.4917], ["Ga", 0.6659, 0.6666, 0.4919], ["Ga", 0.8304, 0.9973, 0.4912], ["Ga", 0.6645, 0.1661, 0.4903], ["Ga", 0.8334, 0.5009, 0.4917], ["Ga", 0.001, 0.8318, 0.4911], ["Ga", 0.0028, 0.3368, 0.4922], ["N", 0.0, 0.5, 0.4792], ["N", 0.1667, 0.8333, 0.4792], ["N", 0.0, 0.0, 0.4792], ["N", 0.1667, 0.3333, 0.4792], ["N", 0.3333, 0.6667, 0.4792], ["N", 0.3333, 0.1667, 0.4792], ["N", 0.5, 0.5, 0.4792], ["N", 0.6667, 0.8333, 0.4792], ["N", 0.5, 0.0, 0.4792], ["N", 0.6667, 0.3333, 0.4792], ["N", 0.8333, 0.6667, 0.4792], ["N", 0.8333, 0.1667, 0.4792], ["Ga", 0.0, 0.5, 0.4414], ["Ga", 0.1667, 0.8333, 0.4414], ["Ga", 0.0, 0.0, 0.4414], ["Ga", 0.1667, 0.3333, 0.4414], ["Ga", 0.3333, 0.6667, 0.4414], ["Ga", 0.3333, 0.1667, 0.4414], ["Ga", 0.5, 0.5, 0.4414], ["Ga", 0.6667, 0.8333, 0.4414], ["Ga", 0.5, 0.0, 0.4414], ["Ga", 0.6667, 0.3333, 0.4414], ["Ga", 0.8333, 0.6667, 0.4414], ["Ga", 0.8333, 0.1667, 0.4414], ["N", 0.1667, 0.6667, 0.4291], ["N", 0.3333, 1.0, 0.4291], ["N", 0.1667, 0.1667, 0.4291], ["N", 0.3333, 0.5, 0.4291], ["N", 0.5, 0.8333, 0.4291], ["N", 0.5, 0.3333, 0.4291], ["N", 0.6667, 0.6667, 0.4291], ["N", 0.8333, 1.0, 0.4291], ["N", 0.6667, 0.1667, 0.4291], ["N", 0.8333, 0.5, 0.4291], ["N", 0.0, 0.8333, 0.4291], ["N", 1.0, 0.3333, 0.4291], ["Ga", 0.1667, 0.6667, 0.3913], ["Ga", 0.3333, 1.0, 0.3913], ["Ga", 0.1667, 0.1667, 0.3913], ["Ga", 0.3333, 0.5, 0.3913], ["Ga", 0.5, 0.8333, 0.3913], ["Ga", 0.5, 0.3333, 0.3913], ["Ga", 0.6667, 0.6667, 0.3913], ["Ga", 0.8333, 1.0, 0.3913], ["Ga", 0.6667, 0.1667, 0.3913], ["Ga", 0.8333, 0.5, 0.3913], ["Ga", 0.0, 0.8333, 0.3913], ["Ga", 1.0, 0.3333, 0.3913], ["N", 0.0, 0.5, 0.3789], ["N", 0.1667, 0.8333, 0.3789], ["N", 0.0, 0.0, 0.3789], ["N", 0.1667, 0.3333, 0.3789], ["N", 0.3333, 0.6667, 0.3789], ["N", 0.3333, 0.1667, 0.3789], ["N", 0.5, 0.5, 0.3789], ["N", 0.6667, 0.8333, 0.3789], ["N", 0.5, 0.0, 0.3789], ["N", 0.6667, 0.3333, 0.3789], ["N", 0.8333, 0.6667, 0.3789], ["N", 0.8333, 0.1667, 0.3789], ["Ga", 0.0, 0.5, 0.3411], ["Ga", 0.1667, 0.8333, 0.3411], ["Ga", 0.0, 0.0, 0.3411], ["Ga", 0.1667, 0.3333, 0.3411], ["Ga", 0.3333, 0.6667, 0.3411], ["Ga", 0.3333, 0.1667, 0.3411], ["Ga", 0.5, 0.5, 0.3411], ["Ga", 0.6667, 0.8333, 0.3411], ["Ga", 0.5, 0.0, 0.3411], ["Ga", 0.6667, 0.3333, 0.3411], ["Ga", 0.8333, 0.6667, 0.3411], ["Ga", 0.8333, 0.1667, 0.3411], ["N", 0.1667, 0.6667, 0.3288], ["N", 0.3333, 1.0, 0.3288], ["N", 0.1667, 0.1667, 0.3288], ["N", 0.3333, 0.5, 0.3288], ["N", 0.5, 0.8333, 0.3288], ["N", 0.5, 0.3333, 0.3288], ["N", 0.6667, 0.6667, 0.3288], ["N", 0.8333, 1.0, 0.3288], ["N", 0.6667, 0.1667, 0.3288], ["N", 0.8333, 0.5, 0.3288], ["N", 0.0, 0.8333, 0.3288], ["N", 1.0, 0.3333, 0.3288], ["H", 0.3333, 1.0, 0.3091], ["H", 0.1667, 0.1667, 0.3091], ["H", 0.3333, 0.5, 0.3091], ["H", 0.5, 0.8333, 0.3091], ["H", 0.6667, 0.6667, 0.3091], ["H", 0.6667, 0.1667, 0.3091], ["H", 0.8333, 0.5, 0.3091], ["H", 0.0, 0.8333, 0.3091], ["H", 1.0, 0.3333, 0.3091], ["Ga", 0.9846, 0.4754, 0.9973], ["Ga", 0.1662, 0.8377, 0.9987], ["Ga", 0.9868, 0.9948, 0.9977], ["Ga", 0.1726, 0.3276, 0.9976], ["Ga", 0.3201, 0.6549, 0.9988], ["Ga", 0.3333, 0.1602, 0.0093], ["Ga", 0.503, 0.5027, 0.9983], ["Ga", 0.6637, 0.8489, 0.0006], ["Ga", 0.5209, 0.9974, 0.9996], ["Ga", 0.657, 0.3229, 0.9996], ["Ga", 0.8402, 0.6672, 0.9989], ["Ga", 0.8426, 0.1808, 0.9999], ["N", 0.1524, 0.6598, 0.01], ["N", 0.3447, 0.9966, 0.0121], ["N", 0.1626, 0.1575, 0.0119], ["N", 0.3339, 0.4951, 0.0115], ["N", 0.4879, 0.82, 0.0136], ["N", 0.498, 0.334, 0.0132], ["N", 0.6714, 0.675, 0.0099], ["N", 0.8321, 0.0081, 0.0131], ["N", 0.6708, 0.1683, 0.0138], ["N", 0.8259, 0.492, 0.0112], ["N", 0.0007, 0.8368, 0.0123], ["N", 0.0156, 0.3337, 0.0138], ["Ga", 0.1637, 0.6647, 0.0485], ["Ga", 0.335, 0.9959, 0.0506], ["Ga", 0.1623, 0.1659, 0.0503], ["Ga", 0.333, 0.4991, 0.0491], ["Ga", 0.4978, 0.8308, 0.0504], ["Ga", 0.503, 0.3367, 0.0509], ["Ga", 0.6678, 0.6686, 0.0488], ["Ga", 0.8334, 0.0017, 0.0501], ["Ga", 0.6676, 0.167, 0.0505], ["Ga", 0.8332, 0.4991, 0.0492], ["Ga", 0.9999, 0.8341, 0.0495], ["Ga", 0.0022, 0.3339, 0.0503], ["N", 0.0, 0.5, 0.0625], ["N", 0.1667, 0.8333, 0.0625], ["N", 0.0, 0.0, 0.0625], ["N", 0.1667, 0.3333, 0.0625], ["N", 0.3333, 0.6667, 0.0625], ["N", 0.3333, 0.1667, 0.0625], ["N", 0.5, 0.5, 0.0625], ["N", 0.6667, 0.8333, 0.0625], ["N", 0.5, 0.0, 0.0625], ["N", 0.6667, 0.3333, 0.0625], ["N", 0.8333, 0.6667, 0.0625], ["N", 0.8333, 0.1667, 0.0625], ["Ga", 0.0, 0.5, 0.1003], ["Ga", 0.1667, 0.8333, 0.1003], ["Ga", 0.0, 0.0, 0.1003], ["Ga", 0.1667, 0.3333, 0.1003], ["Ga", 0.3333, 0.6667, 0.1003], ["Ga", 0.3333, 0.1667, 0.1003], ["Ga", 0.5, 0.5, 0.1003], ["Ga", 0.6667, 0.8333, 0.1003], ["Ga", 0.5, 0.0, 0.1003], ["Ga", 0.6667, 0.3333, 0.1003], ["Ga", 0.8333, 0.6667, 0.1003], ["Ga", 0.8333, 0.1667, 0.1003], ["N", 0.1667, 0.6667, 0.1127], ["N", 0.3333, 1.0, 0.1127], ["N", 0.1667, 0.1667, 0.1127], ["N", 0.3333, 0.5, 0.1127], ["N", 0.5, 0.8333, 0.1127], ["N", 0.5, 0.3333, 0.1127], ["N", 0.6667, 0.6667, 0.1127], ["N", 0.8333, 1.0, 0.1127], ["N", 0.6667, 0.1667, 0.1127], ["N", 0.8333, 0.5, 0.1127], ["N", 0.0, 0.8333, 0.1127], ["N", 1.0, 0.3333, 0.1127], ["Ga", 0.1667, 0.6667, 0.1504], ["Ga", 0.3333, 1.0, 0.1504], ["Ga", 0.1667, 0.1667, 0.1504], ["Ga", 0.3333, 0.5, 0.1504], ["Ga", 0.5, 0.8333, 0.1504], ["Ga", 0.5, 0.3333, 0.1504], ["Ga", 0.6667, 0.6667, 0.1504], ["Ga", 0.8333, 1.0, 0.1504], ["Ga", 0.6667, 0.1667, 0.1504], ["Ga", 0.8333, 0.5, 0.1504], ["Ga", 0.0, 0.8333, 0.1504], ["Ga", 1.0, 0.3333, 0.1504], ["N", 0.0, 0.5, 0.1628], ["N", 0.1667, 0.8333, 0.1628], ["N", 0.0, 0.0, 0.1628], ["N", 0.1667, 0.3333, 0.1628], ["N", 0.3333, 0.6667, 0.1628], ["N", 0.3333, 0.1667, 0.1628], ["N", 0.5, 0.5, 0.1628], ["N", 0.6667, 0.8333, 0.1628], ["N", 0.5, 0.0, 0.1628], ["N", 0.6667, 0.3333, 0.1628], ["N", 0.8333, 0.6667, 0.1628], ["N", 0.8333, 0.1667, 0.1628], ["Ga", 0.0, 0.5, 0.2006], ["Ga", 0.1667, 0.8333, 0.2006], ["Ga", 0.0, 0.0, 0.2006], ["Ga", 0.1667, 0.3333, 0.2006], ["Ga", 0.3333, 0.6667, 0.2006], ["Ga", 0.3333, 0.1667, 0.2006], ["Ga", 0.5, 0.5, 0.2006], ["Ga", 0.6667, 0.8333, 0.2006], ["Ga", 0.5, 0.0, 0.2006], ["Ga", 0.6667, 0.3333, 0.2006], ["Ga", 0.8333, 0.6667, 0.2006], ["Ga", 0.8333, 0.1667, 0.2006], ["N", 0.1667, 0.6667, 0.2129], ["N", 0.3333, 1.0, 0.2129], ["N", 0.1667, 0.1667, 0.2129], ["N", 0.3333, 0.5, 0.2129], ["N", 0.5, 0.8333, 0.2129], ["N", 0.5, 0.3333, 0.2129], ["N", 0.6667, 0.6667, 0.2129], ["N", 0.8333, 1.0, 0.2129], ["N", 0.6667, 0.1667, 0.2129], ["N", 0.8333, 0.5, 0.2129], ["N", 0.0, 0.8333, 0.2129], ["N", 1.0, 0.3333, 0.2129], ["H", 0.3333, 1.0, 0.2326], ["H", 0.1667, 0.1667, 0.2326], ["H", 0.3333, 0.5, 0.2326], ["H", 0.5, 0.8333, 0.2326], ["H", 0.6667, 0.6667, 0.2326], ["H", 0.6667, 0.1667, 0.2326], ["H", 0.8333, 0.5, 0.2326], ["H", 0.0, 0.8333, 0.2326], ["H", 1.0, 0.3333, 0.2326], ["O", 0.0756, 0.2789, 0.8344], ["Sr", 0.3929, 0.1651, 0.6591], ["Sr", 0.596, 0.9042, 0.7316], ["Zr", 0.7292, 0.1993, 0.9485], ["Sr", 0.3539, 0.8076, 0.6034], ["O", 0.9787, 0.2853, 0.6521], ["O", 0.6627, 0.3837, 0.7455], ["O", 0.1919, 0.9084, 0.9652], ["Zr", 0.9267, 0.0829, 0.8308], ["O", 0.3059, 0.881, 0.7309], ["O", 0.5779, 0.7779, 0.5774], ["Sr", 0.6839, 0.5001, 0.6646], ["Zr", 0.3074, 0.8988, 0.7747], ["O", 0.076, 0.0284, 0.8439], ["Zr", 0.5104, 0.169, 0.5963], ["Sr", 0.5856, 0.809, 0.795], ["Sr", 0.387, 0.4037, 0.6072], ["N", 0.4082, 0.7361, 0.6904], ["O", 0.7331, 0.932, 0.6515], ["Zr", 0.5299, 0.2058, 0.8948], ["O", 0.9227, 0.3884, 0.8697], ["O", 0.4995, 0.6866, 0.7539], ["O", 0.5955, 0.2604, 0.9657], ["O", 0.5086, 0.4833, 0.9636], ["N", 0.0704, 0.7674, 0.9132], ["Sr", 0.3108, 0.4392, 0.6781], ["O", 0.6941, 0.7058, 0.6949], ["O", 0.745, 0.3164, 0.9163], ["O", 0.8334, 0.7192, 0.7528], ["O", 0.4897, 0.0545, 0.6874], ["N", 0.8423, 0.0352, 0.8667], ["Zr", 0.5867, 0.7547, 0.6697], ["O", 0.1086, 0.8975, 0.7772], ["Sr", 0.0103, 0.2158, 0.7361], ["O", 0.1209, 0.834, 0.8587], ["N", 0.7644, 0.3646, 0.6909], ["O", 0.4351, 0.3337, 0.6942], ["O", 0.2884, 0.935, 0.8136], ["Zr", 0.0107, 0.85, 0.9425], ["Zr", 0.9314, 0.9082, 0.7656], ["Sr", 0.6948, 0.5151, 0.9363], ["O", 0.3751, 0.1184, 0.8694], ["Zr", 0.0349, 0.7442, 0.6418], ["Sr", 0.2417, 0.7171, 0.8385], ["Sr", 0.0183, 0.5172, 0.9081], ["N", 0.3458, 0.1785, 0.5796], ["N", 0.5267, 0.0155, 0.7737], ["O", 0.006, 0.9007, 0.6245], ["Zr", 0.3302, 0.8686, 0.6925], ["O", 0.2357, 0.7026, 0.7798], ["N", 0.9288, 0.98, 0.9627], ["Zr", 0.7231, 0.8954, 0.9411], ["Zr", 0.7466, 0.1444, 0.7759], ["O", 0.1839, 0.3838, 0.58], ["O", 0.0209, 0.007, 0.7328], ["Sr", 0.0259, 0.491, 0.6796], ["N", 0.358, 0.0169, 0.6205], ["N", 0.621, 0.9757, 0.9692], ["O", 0.8866, 0.6701, 0.9648], ["Zr", 0.0321, 0.1607, 0.9357], ["Sr", 0.7273, 0.7706, 0.6111], ["Zr", 0.2332, 0.9053, 0.891], ["Sr", 0.0428, 0.4167, 0.6123], ["Sr", 0.6033, 0.5655, 0.7337], ["N", 0.8922, 0.3236, 0.9698], ["O", 0.6381, 0.1233, 0.8753], ["O", 0.139, 0.6455, 0.6328], ["O", 0.8424, 0.6969, 0.5754], ["O", 0.181, 0.8857, 0.6723], ["N", 0.806, 0.0846, 0.9237], ["Zr", 0.7642, 0.5048, 0.5919], ["Sr", 0.3541, 0.1935, 0.9478], ["O", 0.4176, 0.0528, 0.9187], ["O", 0.1766, 0.8577, 0.5795], ["O", 0.6827, 0.3075, 0.5733], ["O", 0.7972, 0.995, 0.7647], ["O", 0.486, 0.8229, 0.8348], ["Zr", 0.8184, 0.3793, 0.7274], ["Sr", 0.9443, 0.3917, 0.8245], ["O", 0.5369, 0.7679, 0.9237], ["O", 0.9022, 0.9059, 0.8061], ["O", 0.8361, 0.6044, 0.6246], ["O", 0.5918, 0.3331, 0.6215], ["Sr", 0.4791, 0.1929, 0.7234], ["N", 0.5181, 0.6034, 0.6435], ["Sr", 0.2049, 0.2203, 0.8733], ["O", 0.8049, 0.7814, 0.9229], ["Sr", 0.7363, 0.1512, 0.6749], ["O", 0.9483, 0.5009, 0.5792], ["O", 0.0009, 0.6696, 0.8175], ["O", 0.4829, 0.3483, 0.9094], ["Sr", 0.3738, 0.8422, 0.9421], ["O", 0.1473, 0.4068, 0.7104], ["Sr", 0.9284, 0.8721, 0.8822], ["Zr", 0.1993, 0.0251, 0.6053], ["Zr", 0.0808, 0.8783, 0.8208], ["O", 0.0011, 0.575, 0.7262], ["O", 0.7751, 0.1666, 0.7253], ["Sr", 0.9656, 0.6098, 0.7725], ["O", 0.2222, 0.1851, 0.6312], ["N", 0.1153, 0.0586, 0.9164], ["O", 0.577, 0.4958, 0.5769], ["O", 0.2917, 0.6316, 0.9642], ["Sr", 0.2603, 0.6122, 0.7374], ["Sr", 0.5679, 0.8686, 0.8791], ["Sr", 0.9716, 0.7802, 0.7102], ["O", 0.3177, 0.7865, 0.8866], ["Sr", 0.9942, 0.0779, 0.6521], ["O", 0.901, 0.3495, 0.7689], ["Sr", 0.3621, 0.5158, 0.9358], ["Sr", 0.5292, 0.0611, 0.8308], ["N", 0.7799, 0.1388, 0.8132], ["Zr", 0.8482, 0.1977, 0.8864], ["O", 0.0659, 0.3084, 0.9066], ["O", 0.1855, 0.2914, 0.9621], ["O", 0.5188, 0.0101, 0.5765], ["O", 0.9327, 0.6527, 0.6721]]}, "definitions": "The barrier for holes is the channel's valence edge less the insulator's, and that for electrons is the insulator's conduction edge less the channel's. By our own rule, the glass's valence edge passes over one filled level for every 20 anions, which in oxides usually puts it 0.2 to 0.7 eV under the highest, and with nitrogen can put it further. Its conduction edge passes over up to as many empty levels that are spread over fewer than ten atoms.", "run_times": ["r²SCAN and HSE06 on the channel's crystal (4 atoms): 11 s on 16 vCPUs (Intel Xeon).", "melt, quench and vibrations of the glass with PET-MAD, 6 runs (102 atoms): 795 to 1,786 s each on 4 vCPUs (AMD EPYC, Intel Xeon).", "r²SCAN relaxation of the glass in the DFT code, 6 runs (102 atoms): 245 to 1,471 s each on 16 vCPUs (AMD EPYC, Intel Xeon).", "levels of the glass in the DFT code, once with HSE06 and twice with dielectric-dependent PBE0, 6 runs (102 atoms): 294 to 560 s each on 16 vCPUs (AMD EPYC, Intel Xeon).", "melt and quench of the insulator on the channel with PET-MAD, 10 runs (285 atoms): 606 to 1,648 s each on 16 vCPUs (AMD EPYC, Intel Xeon).", "r²SCAN relaxation of the stack in the DFT code, 10 runs (375 atoms): 519 to 2,625 s each on 16 vCPUs (AMD EPYC, Intel Xeon)."]}